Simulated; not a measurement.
{"formula": "Ba3Ga8Sn3", "space_group": "C2/m", "property": "Bader charges", "method": {"name": "r²SCAN, with Bader's analysis of the density", "program": "our DFT code", "known_error": "In our tests on over 100 crystals, our DFT code's and VASP's mean charges of an element differed by 0.01 e in the median, and by about 0.3 e at most, in perchlorates, where our DFT code's match a calculation with all the electrons."}, "notes": ["Sites are numbered by element in the order of the structure's list, and are given only where an element's atoms differ by 0.05 e or more.", "A Bader charge is not an oxidation state: in a salt it's usually smaller, and in an alloy it also counts how the atoms share the space.", "Our own script averages the atoms' charges, and gives any maximum of the density on a bond between two like atoms of a non-metal or metalloid to those atoms.", "Electrons between the atoms, as in an electride, count as an atom's unless the density has a maximum there.", "The values leave out spin–orbit coupling.", "The remaining notes are on the crystal's structure and ground state.", "r²SCAN puts grey tin, the reference for Sn, about 0.1 eV per atom too far below white tin, the metal (against the real difference in Mehl et al., arXiv:2010.07168). So a metal's formation energy can be about 0.1 eV too high for each Sn atom, as our fit to measured intermetallics also finds, with a wide scatter. That changes its energy above the hull only where elemental Sn is a competing phase."], "values": {"mean_charges_e": {"Ba": 1.19, "Ga": -0.28, "Sn": -0.44}, "charges_of_unlike_sites_e": {"Ga1": -0.24, "Ga2": -0.32, "Ga3": -0.33, "Ga4": -0.23, "Sn1": -0.25, "Sn2": -0.54}, "mean_basin_volumes_Å3": {"Ba": 26.6, "Ga": 23.2, "Sn": 30.2}}, "structure": {"cell": {"a": 17.761, "b": 4.746, "c": 10.488, "beta": 126.43}, "sites": [["Ba", "2a", 0, 0, 0], ["Ba", "4i", 0.3174, 0, 0.3165], ["Ga", "4i", 0.1488, 0, 0.8713], ["Ga", "4i", 0.1509, 0, 0.4161], ["Ga", "4i", 0.3287, 0, 0.6859], ["Ga", "4i", 0.4884, 0, 0.7034], ["Sn", "2c", 0, 0, 0.5], ["Sn", "4i", 0.3437, 0, 0.9773]], "relaxed_in": "r²SCAN", "starting_structure": "a calculated one from the Alexandria database"}, "ground_state": {"method": "r²SCAN", "program": "our DFT code", "energy_above_hull_meV_per_atom": 121, "magnetic_order": "none"}, "run_times": {"this_property": ["Our DFT code, r²SCAN single point with Bader charges (14 atoms, 288 k-points): 43 s on 16 vCPUs (Intel Xeon)."]}}